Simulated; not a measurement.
{"formula": "SrZrO3", "space_group": "Pnma", "property": "the gap's shift by zero-point motion and by warming, and its slope", "method": {"name": "the gap with temperature, starting from the crystal as relaxed in r²SCAN", "program": "VASP 6.6.1; our DFT code; the learned potential PET-OMAD; the learned potential PET-MAD", "settings": {"functional": "r2SCAN"}, "run_in": "r²SCAN", "by_quantity": ["band gap: r²SCAN's gap plus its shift to 300 K, by r²SCAN's harmonic phonons, and in part a learned potential's expansion of a structure that it relaxed and DFT didn't", "slope of the gap with temperature, zero-point shift of the gap: r²SCAN's harmonic phonons, and in part a learned potential's expansion of a structure that it relaxed and DFT didn't"], "in_general": "Second-order perturbation theory (Allen, Heine and Cardona, non-adiabatic) shifts the ground state's band edges by PBEsol's or r²SCAN's harmonic phonons, corrected for long polar waves. Thermal expansion comes from a learned potential, which relaxes the crystal itself, and its effect from the ground state's method. Anharmonicity, spin–orbit coupling and excitons are omitted. PBE's zero-point shifts mostly lie within 25% of measured ones (Miglio and others, 2020), and slopes are usually too gentle. A run that names no functional takes r²SCAN where the tool allows that for the crystal, and otherwise PBEsol. In our tests on 15 crystals, r²SCAN's zero-point shifts were 40% over measured ones at the median. PBEsol's shifts are ABINIT's or Quantum ESPRESSO 7.5's, with our own pseudopotentials. r²SCAN's are VASP's, from displaced supercells. Our scripts join the sums and work out α, the expansion, supercells' force constants and, outside ABINIT, the longest waves."}, "caution": "Some of these results are doubtful; see the notes after them.", "values": {"zero-point_shift_of_the_gap_with_r²SCAN's_phonons_in_meV": -551, "shift_of_the_gap_at_300_K_from_the_static_crystal's_with_r²SCAN's_phonons_in_meV": -635, "change_of_the_gap_with_temperature_near_300_K_with_r²SCAN's_phonons_in_meV/K": -0.524, "change_of_the_gap_with_temperature_near_300_K_at_a_fixed_lattice_with_r²SCAN's_phonons_in_meV/K": -0.417, "zero-point_shift_of_the_gap_at_a_fixed_lattice_with_r²SCAN's_phonons_in_meV": -531, "shift_of_the_gap_at_300_K_at_a_fixed_lattice_with_r²SCAN's_phonons_in_meV": -594, "band_gap_at_300_K_with_r²SCAN's_phonons_in_eV": 3.65, "Fröhlich_coupling_α_of_the_more_strongly_coupled_carrier_with_r²SCAN's_phonons": 7.5}, "structure": {"cell": {"a": 5.839, "b": 8.209, "c": 5.794}, "sites": [["Sr", "4c", 0.0303, 0.25, 0.4933], ["Zr", "4a", 0, 0, 0], ["O", "4c", 0.4814, 0.25, 0.5744], ["O", "8d", 0.2147, 0.5393, 0.7145]], "relaxed_in": "r²SCAN", "starting_structure": "a measured one from the Crystallography Open Database"}, "notes_on_the_results": {"notes": ["The gap with temperature, by the non-adiabatic theory of Allen, Heine and Cardona in VASP, with r²SCAN's electrons and harmonic phonons in the ground state's own cell. Between the ground state's band edges this calculation has a gap of 4.28 eV.", "At a fixed lattice, zero-point motion moves the valence edge (at a point near k = (0, 0.08, 0.12)) by +362 meV and the conduction edge (at Γ) by −169, and so the gap by −531. At 300 K these are +429, −165 and −594 meV.", "For comparison, the long-range field of polar phonons alone would bind a hole by 553 meV (α = 7.5, with ⟨√m⟩² = 6.9 electron masses), and an electron by 188 meV (α = 2.6, with ⟨√m⟩² = 0.8 electron masses). That is Fröhlich's αħω, with ε∞ = 4.2, ε₀ = 34.6 and a mean polar phonon of 73 meV. The Born charges and ε∞ are by perturbation theory in our DFT code, with r²SCAN.", "The phonons' mean energy is 37 meV. The atoms' root mean square displacements along one axis at 0 and 300 K are, in pm: O 6.0 and 9.0; Sr 4.2 and 8.6; Zr 3.2 and 5.7.", "The thermal expansion is by the quasi-harmonic approximation to first order, in the learned potential PET-OMAD, on a structure that the potential relaxed and DFT didn't. Put on the ground state's own cell, it changes the volume by +0.65% at 0 K and +1.16% at 300 K, by which temperature it has changed a by +0.12%, b by +0.55% and c by +0.49%. In r²SCAN that moves the gap by −21 and −41 meV, with a slope of −0.107 meV/K near 300 K. A second learned potential, PET-MAD, gives its own expansion, likewise of a structure that it relaxed, by which the gap in r²SCAN moves by −20 and −41 meV, with a slope of −0.106 meV/K. Such potentials' expansions are typically 10 to 20% off measurement, and they often err on which axis expands more.", "In all, the gap lies −551 meV from the static crystal's at 0 K, and −635 meV at 300 K. Near 300 K it changes by −0.524 meV/K: −0.417 by vibrations and −0.107 by expansion. With r²SCAN's static gap of 4.29 eV, that leaves 3.65 eV at 300 K.", "The phonons were calculated in one supercell, of 80 atoms and with one wave vector for its electrons, and interpolated to a mesh of 12×10×14, with a correction for longer polar waves. Halving that mesh moves the shifts at 0 and 300 K by 10 and 12 meV, and the slope by 0.04 meV/K. Another valley lies close to the valence edge, and may shift differently. A hole couples so strongly that it may well trap itself, which this theory leaves out. The sum's broadening, of 20 meV, makes the polar phonons' part of the slope a tenth or two too steep."], "on_the_method": {"caveats": ["Another valley lies close to the valence edge, and may shift differently. A hole couples so strongly that it may well trap itself, which this theory leaves out.", "A second learned potential, PET-MAD, gives its own expansion, likewise of a structure that it relaxed, by which the gap in r²SCAN moves by −20 and −41 meV, with a slope of −0.106 meV/K. Such potentials' expansions are typically 10 to 20% off measurement, and they often err on which axis expands more."]}}, "run_times": {"this_calculation": ["Our DFT code, r²SCAN single point, 8 runs (20 atoms): from 6 s (36 k-points) to 25 s (150 k-points) on 4 vCPUs, summing to 2.3 min.", "Our DFT code, r²SCAN DFPT permittivity and Born charges with their ground state (20 atoms, 36 k-points, further k-points of its own for the field's response): 1.8 min on 4 vCPUs (Intel Xeon).", "The learned potential PET-OMAD, relaxation, and quasi-harmonic phonons in supercells (20-atom unit cell): 4.1 min on 4 vCPUs (AMD EPYC).", "Our DFT code, r²SCAN single point with band energies, 7 runs (20 atoms, 36 k-points, bands at 49 k-points): 6 to 16 s each on 16 vCPUs (AMD EPYC), summing to 63 s.", "Our DFT code, r²SCAN single point with band energies, 3 runs (20 atoms, 36 k-points): from 10 s (bands at 1 k-point) to 14 s (bands at 17 k-points) on 4 vCPUs (Intel Xeon), summing to 35 s.", "The learned potential PET-MAD, relaxation, and quasi-harmonic phonons in supercells (20-atom unit cell): 6.2 min on 4 vCPUs (AMD EPYC)."]}}